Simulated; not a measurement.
{"formula": "Nb4GaSi", "space_group": "P4/mcc", "property": "electric field gradients and quadrupole couplings", "method": {"name": "r²SCAN", "program": "dft", "known_error": "In our tests on 74 crystals, 83 quadrupole couplings of various elements lay typically 10% from the measured ones, and within 25% four times in five, though small ones can be far off."}, "notes": ["The gradients are for atoms at rest. Vzz is the tensor's principal value of largest size. A coupling is the size of eQVzz/h, for the isotope's tabulated quadrupole moment Q (Stone, IAEA, INDC(NDS)-0833, 2021)."], "caution": "Some of these results are doubtful; see the notes after them.", "values": {"sites": {"Nb": {"Vzz_1e21_V_per_m2": -3.32, "asymmetry": 0.24, "isotope": "93Nb", "quadrupole_coupling_size_MHz": 25.7, "highest_NQR_line_MHz": 4.26}, "Ga": {"Vzz_1e21_V_per_m2": 6.51, "asymmetry": 0.0, "Vzz_axis": "along c (towards a neighbouring Ga)", "isotope": "69Ga", "quadrupole_coupling_size_MHz": 26.9, "highest_NQR_line_MHz": 13.5}, "Si": {"Vzz_1e21_V_per_m2": 4.44, "asymmetry": 0.0}}}, "structure": {"cell": {"a": 6.231, "c": 5.15}, "sites": [["Nb", "8m", 0.1654, 0.3472, 0], ["Ga", "2a", 0, 0, 0.25], ["Si", "2c", 0.5, 0.5, 0.25]], "relaxed_in": "r²SCAN", "starting_structure": "a calculated one from the Alexandria database"}, "ground_state": {"method": "r²SCAN", "program": "dft", "energy_above_hull_meV_per_atom": 41, "magnetic_order": "none"}, "notes_on_the_results": {"notes": ["By Löwdin's projections, Ga's p orbital along the axis of Vzz holds 0.72 electrons, and the two across it 0.92 each on average. These counts move charge from anions to cations, so they compare only between sites with like neighbours, and to about 0.03 electron. In our tests an imbalance of under 0.2 electron followed the gradient poorly.", "At Nb and Si, a coarser mesh of k-points may change the gradient by up to a quarter, or by 0.04 × 10²¹ V/m² where it is small."]}, "run_times": {"this_property": ["r²SCAN single point with electric field gradients (12 atoms, 900 k-points): 10 s on 16 vCPUs (AMD EPYC).", "r²SCAN single point with electric field gradients (12 atoms, 432 k-points): 16 s on 4 vCPUs (AMD EPYC).", "r²SCAN single point (12 atoms, 432 k-points): 23 s on 4 vCPUs (AMD EPYC).", "Together these used 5.3 vCPU-minutes."]}}